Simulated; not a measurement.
{"step": "Mo(PhEt)2* → Mo(cyclo[C(CHCH3)CHCHCHCHCH])(PhEt)* + H*", "covered_by": "H*, 8 in the cell, or 4.6 a nm²", "abbreviations": {"PhEt": "ethylbenzene, C8H10"}, "face": "Mo(110)", "about": "Part of a network of reactions for the thermal atomic layer deposition of Mo on itself. The slab was cut from the crystal at rev-vdW-DF2's lattice (a = 3.149 Å), and is 6.7 Å thick, with its lowest 50% of atoms held. In rev-vdW-DF2's tests of this slab with Cl, CO and an adatom, a finer k-mesh than the energies' moved an energy of adsorption by up to 0.03 eV (1.5%), a wider cell (where the site was the same) by 0.02 eV (0.8%), and more held layers by 0.02 eV (0.9%), where the percentages are of those energies' mean size. ", "method": "Plane-wave PAW DFT in our DFT code. rev-vdW-DF2 made the structures and vibrations, from starts that learned potentials proposed, and r²SCAN+rVV10, optB88-vdW and RPBE are single points on those structures. optB88-vdW is close kin to rev-vdW-DF2, so their agreement shows little. RPBE has no dispersion, so it binds large fragments too weakly, to the slab and to each other. A star marks what is adsorbed. Energies are electronic, with no zero-point energy unless they say so. PET-MAD ran with D3 dispersion. The slab is Mo100, with its lowest 50 atoms held, in a cell of 1.75 nm² by 27.5 Å, with a dipole correction. Its k-mesh is 2×2 shifted for structures and 3×3 for energies, which are extrapolated from a Gaussian smearing of 0.2 eV. Each energy had a search for lower electronic states. rev-vdW-DF2's also tested for a magnet, and the other methods have spin only where it found one. In a bond or a structure the slab's atoms are marked (s) and the layer's (l), and z is from the slab's highest atom under the layer alone. Atoms count as bonded within 1.22 times the sum of their covalent radii plus 0.1 Å, and hollows of different stacking aren't told apart. Wavenumbers are with the slab held still, so by the reduced mass the stretch of a bond to one of its atoms is too low, by up to about half where that atom is much the lighter. The layer is held still too, so the stretch of a heavy atom's bond to one of its light atoms can be several times too low. The layer's copies are spectators, and whatever the equation names is added to them. Every structure has that same count, which stay whole on the slab but are arranged anew, and its energy is taken against the layer alone, as its own search arranged it, which needn't be the lowest way. What is added can squeeze the spectators into the rest of a small cell, which can cost more than on a wide face at this coverage. Only a metal atom that is added, bare or in a complex, may bond to spectators, and not if one of its ligands is their like. Any other bond to one counts as another species, and so as another step. Whether such a layer would form, or last at a process's temperature, isn't tested here. Each reactant and product is at its lowest found, in a cell of its own with the whole layer. But Mo(PhEt)2* was sought by landing the free molecule, so a lower form may lie behind a barrier. A path may pass through such a form, and the values still count from the given one.", "the_layer_alone_in_rev-vdW-DF2": {"copies_by_their_bonds": {"H to 3 Mo": 8}}, "search": "The learned potential PET-MAD began 18 scans and 40 guesses with the bonds half made, tried tops in 64 further arrangements of the spectators, and refined the lowest. DFT tried 3 of its lowest paths, and a lower one may exist. Moves between sites, of the spectators too, are taken to be faster than the step.", "known_errors": ["Against 15 barriers of small molecules on Ru, Rh, Ir and NiAl, derived from measurements (three are those of functionals that match molecular beams, one of them RPBE), the mean absolute error was 0.41 eV (46% of the mean size) in rev-vdW-DF2, 0.50 (55%) in r²SCAN+rVV10, 0.35 (39%) in optB88-vdW and 0.16 (18%) in RPBE. On average rev-vdW-DF2 put the 7 from the gas 0.56 eV (77%) too low, the 5 splittings on the surface 0.29 eV (31%) too low and the 3 recombinations 0.28 eV (22%) too high. In rev-vdW-DF2, 29 differences between them of over 0.2 eV (0.87 on average) were 58% off, and 86% had the right sign. So rev-vdW-DF2 missed our pass mark (0.2 eV and 25%, with differences under 50% off and 85% right in sign). RPBE met it. Trends between faces are barely tested. No measured case had a halogen, a precursor or a large ligand, or was on Mo or a silicide.", "In all 26 whole reactions that were checked against tabulated enthalpies (of metal halides, carbonyls and RuO₄), all four methods put the way from the gaseous precursor to the film too far uphill, by a mean 1.6 to 1.9 eV a molecule (47% to 57% of the mean size). Their spread doesn't show this error, and how it's shared among the steps is unknown.", "That check is of clean faces. Among spectators only two values were checked, water's binding among O on Ru and CO's barrier to burning among O on Rh (with 0.44 of a layer, against the measured 0.5), and the mean absolute error was 0.18 eV (20% of the mean size) in rev-vdW-DF2, 0.33 (37%) in r²SCAN+rVV10, 0.18 (21%) in optB88-vdW and 0.27 (30%) in RPBE. These are too few for a pass.", "A lower arrangement may exist. A fragment that is no step's reactant has seldom had such a start.", "Of 161 random states and tops on covered faces, a search twice as long from another seed found one lower by over 0.1 eV for 29 (18%), by 1.12 eV at most, and only a higher one for 25. It found one for 1 of the 2 that had none.", "In 14 random cases with no spin in the narrower cells, VASP's r²SCAN+rVV10 gave the saddles' heights over their two ends within 0.008 eV of this program's on average (1.0% of their mean size), and 0.04 eV at worst."], "outcome": "The top is a saddle that was converged on DFT's forces, with a negative curvature along its mode. DFT relaxations from its two sides gave the structures before and after it. Those could stop at 0.05 eV/Å, so either may be a shelf and no true minimum.", "top_above_the_reactants_eV": {"covered": {"rev-vdW-DF2": 0.38, "r²SCAN+rVV10": 0.39, "optB88-vdW": 0.44, "RPBE": 0.49, "range": "0.11 eV, 26% of their mean size (0.06 eV without RPBE)"}, "clean": {"rev-vdW-DF2": 0.38, "r²SCAN+rVV10": 0.4, "optB88-vdW": 0.44, "RPBE": 0.46}}, "top_above_the_free_molecule_eV": {"covered": {"rev-vdW-DF2": -1.72, "r²SCAN+rVV10": -2.02, "optB88-vdW": -1.57, "RPBE": 0.81, "range": "2.83 eV, 185% of their mean size (0.45 eV without RPBE)", "signs": "differ, but only by RPBE's"}, "clean": {"rev-vdW-DF2": -1.82, "r²SCAN+rVV10": -2.12, "optB88-vdW": -1.66, "RPBE": 0.68}}, "rise_of_the_top_from_the_clean_face_eV": {"rev-vdW-DF2": 0.1, "r²SCAN+rVV10": 0.1, "optB88-vdW": 0.1, "RPBE": 0.14, "range": "0.04 eV, 36% of their mean size (0.00 eV without RPBE)", "signs": "agree"}, "rates": {"about": "By transition-state theory, at kT/h over the highest in free energy of the top and the two sides, with no tunnelling, diffusion or count of equivalent paths. Where two fragments meet, a constant is per site, and is to be multiplied by both coverages. The adsorbate's atoms vibrate harmonically on a rigid slab, with imaginary modes and those under 50 cm⁻¹ raised to that, which understates the entropy of what is loosely bound. They leave out the layer's own vibrations and the entropy of its arrangements. The products apart have no energy here, so no rise to them is counted.", "°C": [200, 300, 400], "forward": {"rev-vdW-DF2_zero_point_change_to_the_top_eV": -0.14, "rev-vdW-DF2_prefactor_over_the_top_at_300_°C_per_s": "1.0e+13", "log10_rate_constant_per_s": {"rev-vdW-DF2": [10.3, 10.9, 11.3], "r²SCAN+rVV10": [10.2, 10.8, 11.2], "optB88-vdW": [9.7, 10.4, 10.8], "RPBE": [9.2, 9.9, 10.5], "range": [1.1, 1.0, 0.8], "range_without_RPBE": [0.6, 0.5, 0.5]}}, "from_the_gas": {"about": "Of an ideal gas that is trapped at every collision, and then either leaves or takes this step, on 15 sites a nm². It assumes a free way to where the path begins, which may be a ready hole in the layer, so the real chance may be orders of magnitude lower.", "collisions_per_site_and_s_at_10_Pa": [4600.0, 4200.0, 3900.0], "log10_chance_per_collision_if_the_way_in_is_free": {"rev-vdW-DF2": [0.0, 0.0, 0.0], "r²SCAN+rVV10": [0.0, 0.0, 0.0], "optB88-vdW": [0.0, 0.0, 0.0], "RPBE": [-12.1, -10.8, -9.8], "range": [12.1, 10.8, 9.8], "range_without_RPBE": [0.0, 0.0, 0.0]}}}, "in_rev-vdW-DF2": {"apart": {"Mo(PhEt)2*": "C to 1 Mo (×3); C to 3 Mo; C to 2 Mo", "H*": "H to 3 Mo"}, "along_the_path": {"before": {"eV_against_the_top_on_the_structures_mesh": -0.2, "parting_C24–H26_Å": 1.15, "bonded": "H to 1 Mo; C to 1 Mo (×3); C to 2 Mo (×2)"}, "top": {"eV_against_the_top_on_the_structures_mesh": 0.0, "parting_C24–H26_Å": 1.47, "bonded": "C to 1 Mo (×5); H to 1 Mo; C to 2 Mo (×2)"}, "after": {"eV_against_the_top_on_the_structures_mesh": -0.52, "parting_C24–H26_Å": 2.34, "bonded": "C to 1 Mo (×5); H to 3 Mo; C to 2 Mo (×2)"}}, "at_the_top": {"bonds_to_the_slab_Å": {"C24–Mo(s)": [2.44], "H26–Mo(s)": [1.83], "C27–Mo(s)": [2.54], "C28–Mo(s)": [2.33], "C30–Mo(s)": [2.53, 2.69], "C32–Mo(s)": [2.28], "C34–Mo(s)": [2.52, 2.66], "C36–Mo(s)": [2.32]}, "own_bonds_Å": {"C2–C6": 1.53, "Mo1–C9": 2.25, "C6–C9": 1.51, "Mo1–C10": 2.25, "C9–C10": 1.43, "Mo1–C12": 2.26, "C10–C12": 1.43, "Mo1–C14": 2.28, "C12–C14": 1.42, "Mo1–C16": 2.26, "C14–C16": 1.42, "Mo1–C18": 2.26, "C9–C18": 1.43, "C16–C18": 1.43, "C20–C24": 1.52, "Mo1–C27": 2.45, "C24–C27": 1.47, "Mo1–C28": 2.33, "C27–C28": 1.48, "Mo1–C30": 2.35, "C28–C30": 1.46, "Mo1–C32": 2.23, "C30–C32": 1.47, "Mo1–C34": 2.36, "C32–C34": 1.47, "Mo1–C36": 2.32, "C27–C36": 1.47, "C34–C36": 1.47}, "bader_charge_e": -0.79, "bader_charges_e": {"Mo1": 1.11, "C2": 0.03, "C6": 0.07, "C9": -0.1, "C10": -0.14, "C12": -0.12, "C14": -0.12, "C16": -0.13, "C18": -0.13, "C20": 0.03, "C24": -0.09, "C27": -0.17, "C28": -0.29, "C30": -0.24, "C32": -0.32, "C34": -0.24, "C36": -0.29}, "work_function_eV": {"the_layer_alone": 4.85, "with_it": 3.79}, "wavenumbers_cm-1": "889i 37 40 47 67 81 84 99 106 137 157 166 177 220 224 230 239 250 255 288 326 348 360 369 379 402 415 423 456 473 495 522 525 530 561 596 610 636 659 665 711 737 760 780 798 804 818 821 844 868 875 918 928 944 956 974 982 1003 1006 1030 1051 1058 1060 1069 1100 1110 1117 1149 1165 1206 1244 1261 1263 1272 1318 1319 1320 1336 1349 1361 1365 1378 1384 1417 1423 1425 1432 1436 1441 1455 1460 1693 2906 2916 2941 2948 2972 2987 2994 2995 3009 3009 3016 3022 3058 3070 3076 3085 3087 3094 3103", "to_the_nearest_spectators_Å": ["H25–H(l) 2.99", "H35–H(l) 3.04", "H37–H(l) 3.07"], "structure_Å": "Mo1 0.00 0.00 4.05; C2 -3.88 0.68 4.71; H3 -4.19 -0.20 5.30; H4 -3.58 0.32 3.71; H5 -4.77 1.31 4.57; C6 -2.77 1.47 5.39; H7 -3.13 1.81 6.38; H8 -2.57 2.40 4.82; C9 -1.46 0.76 5.60; C10 -0.25 1.53 5.69; H11 -0.30 2.61 5.56; C12 1.01 0.89 5.86; H13 1.92 1.49 5.90; C14 1.09 -0.52 5.99; H15 2.06 -1.01 6.09; C16 -0.10 -1.30 5.90; H17 -0.05 -2.39 5.94; C18 -1.37 -0.67 5.72; H19 -2.27 -1.28 5.65; C20 2.34 -3.05 3.26; H21 1.61 -3.74 2.80; H22 3.29 -3.59 3.32; H23 2.00 -2.81 4.28; C24 2.50 -1.78 2.45; H25 3.32 -1.15 2.83; H26 3.33 -2.39 1.40; C27 1.31 -0.95 2.21; C28 1.44 0.52 2.30; H29 2.38 0.95 2.63; C30 0.26 1.39 2.17; H31 0.38 2.44 2.44; C32 -1.08 0.81 2.28; H33 -1.95 1.44 2.49; C34 -1.23 -0.65 2.15; H35 -2.20 -1.08 2.41; C36 -0.05 -1.52 2.30; H37 -0.21 -2.55 2.61; Mo(s) 2.37 -1.68 0.02; Mo(s) 1.49 0.93 0.01; Mo(s) -1.28 0.94 0.02; Mo(s) -0.36 -1.66 0.01; H(l) 5.45 0.05 1.11; H(l) -4.53 -2.55 1.10; H(l) -0.89 -5.14 1.10"}}, "notes": ["In RPBE the reactant lies above the free molecule at this structure, so barriers and rates from that state mean little there."], "doubts": ["The barrier to getting through the layer from the gas has no estimate here, and may be what limits this step."], "run_times": ["a search for a fragment's layers with the learned potential PET-MAD (142 atoms): 2,122 s on 16 vCPUs (AMD EPYC).", "anneals by molecular dynamics, and relaxations with a learned potential, and not DFT (108 atoms): 107 s on one shared H100.", "relaxations with a learned potential, and not DFT (108 atoms): 2 s on one shared H100.", "rev-vdW-DF2 relaxation of a slab in our DFT code, 4 runs (108 atoms): 71 to 119 s each on 16 vCPUs (AMD EPYC).", "rev-vdW-DF2 single point on a slab in our DFT code, with a search for lower electronic states, 2 runs (108 atoms): 67 to 314 s each on 16 vCPUs (AMD EPYC).", "a search for a fragment's poses with the learned potential PET-MAD (137 atoms): 719 s on 16 vCPUs (AMD EPYC).", "a search for a step's saddles with the learned potential PET-MAD, 2 runs (137 to 145 atoms): 713 to 2,497 s each on 16 vCPUs (AMD EPYC).", "a search for a fragment's poses among spectators with the learned potential PET-MAD (145 atoms): 495 s on 16 vCPUs (AMD EPYC).", "rev-vdW-DF2 search for a saddle and its ends in our DFT code, with the learned potential PET-MAD choosing the steps (145 atoms): 4,119 s on 16 vCPUs (AMD EPYC).", "a run of our DFT code that needed more memory, 2 runs (108 to 145 atoms): 357 to 527 s each on 16 vCPUs (AMD EPYC).", "rev-vdW-DF2 single point on a slab in our DFT code, with a search for lower electronic states, 2 runs (108 to 145 atoms): 233 to 471 s each on 32 vCPUs (AMD EPYC).", "r²SCAN+rVV10 single point on a slab in our DFT code, with a search for lower electronic states, 2 runs (108 to 145 atoms): 252 to 374 s each on 16 vCPUs (AMD EPYC).", "optB88-vdW single point on a slab in our DFT code, with a search for lower electronic states, 2 runs (108 to 145 atoms): 94 to 119 s each on 16 vCPUs (AMD EPYC).", "RPBE single point on a slab in our DFT code, with a search for lower electronic states, 2 runs (108 to 145 atoms): 73 to 120 s each on 16 vCPUs (AMD EPYC).", "rev-vdW-DF2 force constants of an adsorbate by finite differences in our DFT code, 7 runs (145 atoms): 1,379 to 2,653 s each on 16 vCPUs (AMD EPYC)."]}